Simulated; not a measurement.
{"formula": "C10H16Ag2I4N4", "space_group": "P-1", "property": "refractive index and optical absorption", "method": {"name": "r²SCAN+rVV10 by independent particles, moved to HSE06's gap, without excitons, local fields, phonons or spin–orbit coupling", "program": "dft", "known_error": "In our tests on 54 crystals with direct gaps over 1.2 eV, it missed the refractive index measured below the gap by 3% on average, while Abbe numbers were about a quarter too high, and absorption near the edge was often only half the measured."}, "notes": ["Local fields would lower the index and the absorption most for light polarised perpendicular to its chains. If p, d or f levels of I form a band edge, spin–orbit coupling mixes them, which can brighten a weak or forbidden transition, though not one that parity forbids, and can shrink the spread between polarisations.", "The onsets share the error of HSE06's gap. In our tests on 80 compounds of Cu or Ag, HSE06 missed the measured gap by 0.35 eV on average, and was usually too narrow.", "Coordinates of k are in the reciprocal axes of the conventional cell.", "The remaining notes are on the crystal's structure and ground state.", "r²SCAN+rVV10 puts Cu's and Ag's filled d levels too high, so such a compound's gap is typically 0.6 to 1.1 eV too narrow, and can close.", "With spin–orbit coupling a gap in r²SCAN+rVV10 is usually too narrow, so it needn't be nearer the real one than the gap without."], "caution": "Some of these results are doubtful; see the notes after them.", "structure": {"cell": {"a": 7.045, "b": 7.392, "c": 9.676, "alpha": 87.63, "beta": 86.63, "gamma": 70.91}, "sites": [["Ag", "2i", 0.2048, 0.0095, 0.4969], ["C", "2i", 0.1707, 0.5677, 0.3369], ["C", "2i", 0.2106, 0.5375, 0.0791], ["C", "2i", 0.3142, 0.3983, 0.9898], ["C", "2i", 0.3957, 0.2936, 0.2028], ["C", "2i", 0.4386, 0.9356, 0.9837], ["N", "2i", 0.2643, 0.4699, 0.2104], ["N", "2i", 0.4292, 0.2472, 0.0691], ["H", "2i", 0.0431, 0.5206, 0.3697], ["H", "2i", 0.105, 0.6781, 0.0606], ["H", "2i", 0.1188, 0.721, 0.3141], ["H", "2i", 0.2796, 0.5342, 0.4168], ["H", "2i", 0.3189, 0.3937, 0.8783], ["H", "2i", 0.3316, 0.0021, 0.9046], ["H", "2i", 0.3574, 0.9076, 0.0774], ["H", "2i", 0.4632, 0.203, 0.2892], ["I", "2i", 0.0465, 0.8424, 0.7307], ["I", "2i", 0.4166, 0.2292, 0.6251]], "relaxed_in": "r²SCAN+rVV10", "starting_structure": "a measured one from the Crystallography Open Database"}, "values": {"refractive_index_at_long_wavelengths": 1.88, "electronic_permittivity": 3.54, "refractive_index_at_589_nm": 1.93, "refractive_index_at_589_nm_by_polarisation": {"at 35° from a": 1.85, "at 54° from b": 1.95, "along c": 1.99}, "birefringence_at_long_wavelengths": 0.125, "birefringence_at_589_nm": 0.136, "abbe_number": 24, "onset_of_direct_absorption_at_1_per_μm_eV": 3.97, "onset_above_band_gap_eV": 0.18, "onset_of_direct_absorption_at_10_per_μm_eV": 4.54, "direct_absorption_at_589_nm_per_μm": 0, "efficiency_of_an_ideal_solar_cell_0.5_μm_thick_by_direct_absorption_percent": 0.0}, "ground_state": {"method": "r²SCAN+rVV10", "program": "dft", "energy_above_hull_meV_per_atom": 193, "magnetic_order": "none"}, "notes_on_the_results": {"notes": ["Every transition is moved up by 0.84 eV, which makes the least direct gap 3.93 eV, as in HSE06. The band gap in HSE06 is 3.79 eV, and without phonons nothing is absorbed between the two.", "The transition across r²SCAN+rVV10's least direct gap, at the zone-boundary point k = (0.5, 0.5, 0.5), is weak: its Kane energy 2|p|²/m is 0.14 eV, as a mean over polarisations. The first transition at that point whose mean Kane energy is 1 eV or more lies 1.58 eV higher.", "Some polarisation reaches 1 per μm at 3.93 eV, and at 4.31 eV all of them do, a spread of 0.38 eV. The first polarisation lies at 52° from b and the last at 18° from c, 59° apart. In between, the strongest absorption falls back to 1.7 per μm, at 4.18 eV.", "Up to 11 eV, the mean ε₂, smoothed, has peaks of 1.8 at 5.1 eV, 6.3 at 7.0 eV and 5.0 at 7.8 eV.", "Spin–orbit coupling, which is left out, narrows the least direct gap by 0.11 eV, and may move the onsets by as much."]}, "run_times": {"this_property": ["HSE06 single point with band energies (36 atoms, 24 k-points, bands at 4 k-points): 31 s on 32 vCPUs (AMD EPYC).", "r²SCAN+rVV10 single point with independent-particle optics, 2 runs (36 atoms, 48 k-points): 31 s (1 k-point for the optics, 56 empty bands) and 5.6 min (104 empty bands) on 16 vCPUs (AMD EPYC).", "Together these used 1.9 vCPU-hours."]}}